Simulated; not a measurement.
{"formula": "TlBiTe2", "space_group": "R-3m", "property": "band gap", "method": {"name": "HSE06, without phonons or spin–orbit coupling, but for the values that name the coupling", "program": "dft", "known_error": "In our tests on 56 compounds of Tl, Pb or Bi, HSE06 without spin–orbit coupling missed the measured gap by 0.5 eV on average, and was usually too wide."}, "notes": ["The change that spin–orbit coupling makes to the gap is from HSE06 made self-consistent with it.", "In our tests on 16 gaps under 4 eV, HSE06 with the coupling was 0.2 eV narrower than measured on average, and it can be 1 eV narrower in an ionic crystal."], "caution": "Some of these results are doubtful; see the notes after them.", "structure": {"cell": {"a": 4.522, "c": 23.504}, "sites": [["Tl", "3a", 0, 0, 0], ["Bi", "3b", 0, 0, 0.5], ["Te", "6c", 0, 0, 0.242]], "relaxed_in": "r²SCAN+rVV10", "starting_structure": "a calculated one from the Materials Project"}, "values": {"band_gap_eV": 0.67, "gap_type": "direct", "valence_top_at": "Γ", "conduction_bottom_at": "Γ", "least_direct_gap_eV": 0.67, "band_gap_with_spin_orbit_eV": 0.0}, "ground_state": {"method": "r²SCAN+rVV10", "program": "dft", "energy_above_hull_meV_per_atom": 0, "band_gap_eV": 0.55, "band_gap_with_spin_orbit_eV": 0.0, "magnetic_order": "none"}, "notes_on_the_results": {"notes": ["With the coupling, any gap is under 0.05 eV."]}, "run_times": {"this_property": ["HSE06 single point with band energies (4 atoms, 108 k-points, bands at 2 k-points): 9 s on 16 vCPUs (AMD EPYC).", "HSE06+SOC single point with band energies (4 atoms, 108 k-points, bands at 1 k-point): 91 s on 16 vCPUs (AMD EPYC).", "Together these used 27 vCPU-minutes."]}}